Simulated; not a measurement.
{"formula": "KAg2SbS4", "space_group": "I-42m", "property": "vacancy", "of": {"defect": "K vacancy", "charge": 0}, "method": {"name": "r²SCAN+rVV10 supercell, relaxed in a fixed cell", "program": "dft", "known_error": "In 25 pure metals the vacancy's energy was 0.3 eV from the measured one on average and up to 1.1 eV off, and five vacancies other than O's in compounds with a gap were 0.2 to 1.1 eV too low; no alloy or metallic compound was checked, and of magnetic compounds only two oxides, whose O vacancies were 0.3 and 0.9 eV too high."}, "notes": ["It is in a supercell of 64 atoms that repeats every 12.8 Å.", "In the compound the chemical potential of K is at most its element's, and wherever it is lower, the vacancy costs less by as much.", "This functional tends to spread holes that may really be localised, with a distortion and a deep level, and no starting structure was made to localise a single one.", "Only the neutral defect was calculated, though in a crystal with a gap a charged one may cost less.", "The values leave out spin–orbit coupling.", "The remaining notes are on the crystal's structure and ground state.", "r²SCAN+rVV10 puts Cu's and Ag's filled d levels too high, so such a compound's gap is typically 0.6 to 1.1 eV too narrow, and can close."], "caution": "Some of these results are doubtful; see the notes after them.", "structure": {"cell": {"a": 6.865, "c": 8.349}, "sites": [["K", "2a", 0, 0, 0], ["Ag", "4d", 0, 0.5, 0.25], ["Sb", "2b", 0, 0, 0.5], ["S", "8i", 0.1996, 0.1996, 0.3409]], "relaxed_in": "r²SCAN+rVV10", "starting_structure": "a measured one from the Crystallography Open Database"}, "values": {"formation_energy_with_its_atom_put_in_its_element_eV": 3.41, "the_same_with_no_atom_moved_eV": 3.53, "element_as": "bcc K (space group Im-3m)", "change_of_net_moment_muB": null}, "ground_state": {"method": "r²SCAN+rVV10", "program": "dft", "energy_above_hull_meV_per_atom": 8, "magnetic_order": "none"}, "notes_on_the_results": {"notes": ["Relaxing moves the nearest atoms: 8 S by between 0.14 Å inwards and 0.13 Å outwards.", "It has no moment in this cell, where both spins share an odd number of electrons equally, though a lone vacancy would have at least one unpaired. The crystal's gap in r²SCAN+rVV10 is 0.59 eV, and the vacancy leaves 1.0 holes in the valence band or near it. Electrons or holes crowd the band of so small a cell, and an estimate of that, 0.23 eV, has been taken off the energy. Even so, the vacancy's energy can lie 0.5 eV from a lone one's.", "A learned potential (PET-OMat) gave DFT its first guess. It finds the crystal itself ready to distort, which may be its own error, so it didn't look for other minima, and one may be lower."]}, "run_times": {"this_property": ["The learned potential PET-OMat, relaxations of a supercell with a vacancy (63 atoms, 1 defect position): 62 s on 16 vCPUs (AMD EPYC).", "r²SCAN+rVV10 relaxation in a fixed cell, 2 runs (2×2×2 k-mesh): 19 s (63 atoms, 4 steps) and 27 s (64 atoms, 5 steps) on 16 vCPUs (AMD EPYC).", "r²SCAN+rVV10 single point, 4 runs (63 atoms): from 12 s (2×2×2 k-mesh) to 41 s (3×3×3 k-mesh) on 16 vCPUs (AMD EPYC), summing to 1.7 min.", "r²SCAN+rVV10 single point (8 atoms, 4×4×4 k-mesh): 5 s on 4 vCPUs (AMD EPYC 9R45).", "Together these used 56 vCPU-minutes.", "Its runs, timed or not, include those on the perfect crystal, but not any shared ones behind its element's energy."]}}